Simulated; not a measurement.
{"formula": "Li3P", "space_group": "P6_3/mmc", "property": "point defect", "of": {"defect": "interstitial Li"}, "method": {"name": "HSE06 supercell at one k-point, with the atoms held where r²SCAN left them after a search in PBEsol, and corrected for its size", "program": "VASP 6.6.1, with our DFT code for the band gap and the permittivities, and pydefect 0.10.1 for the correction"}, "notes": ["Charges from +1 to −1 were calculated, in a supercell of 64 atoms whose images lie 10.5 Å apart. There, at one mean-value k-point, away from Γ, VASP relaxed nine defect structures with PBEsol, and then, with r²SCAN, the best at each charge that the defect held. A relaxation stops, often at its first step in the second functional, once it is predicted to gain under 4 meV more in the first or 8 meV in the second, and that gain is counted. One that runs out of steps may have up to 50 meV left. The size correction (after Kumagai and Oba) uses a static permittivity of 10.9 to 11.0 by axis.", "Only its likeliest places were calculated, so a lower one may have been missed. Only the nearest neighbours are listed, so longer bonds may be left out.", "A shallow level's depth isn't the hybrid's own, since the model takes its mass and permittivity from the study in r²SCAN."], "caution": "Some of these results are doubtful; see the notes after them.", "values": {"host_band_gap_eV": 1.3, "stable_charges": [1, 0], "transition_levels": [{"charges": "+1/0", "above_valence_band_eV": 1.27, "below_conduction_band_eV": 0.04, "kind": "shallow donor"}]}, "structure": {"cell": {"a": 4.229, "c": 7.557}, "sites": [["Li", "2b", 0, 0, 0.25], ["Li", "4f", "1/3", "2/3", 0.5843], ["P", "2c", "1/3", "2/3", 0.25]], "relaxed_in": "r²SCAN", "starting_structure": "a measured one from the Crystallography Open Database"}, "ground_state": {"method": "r²SCAN", "program": "our DFT code", "energy_above_hull_meV_per_atom": 0, "magnetic_order": "none"}, "notes_on_the_results": {"notes": ["VASP then ran HSE06 on two of the defect's structures and on the perfect cell, with the atoms held. Those are the states that were stable in r²SCAN or might become so, and the hybrid hasn't tested any other charge. The valence-band top is the perfect cell's highest level, moved by r²SCAN's step from its k-point to the true top, and the gap of 1.3 eV is HSE06's by our DFT code.", "As the Fermi level rises through the gap, the defect's charge goes from +1 to 0. (+1/0) is shallow: no deeper state of its electron was found, and a hydrogen-like model with a calculated band mass of 0.32 free-electron masses binds it by roughly 0.036 eV. No negative state was found to be stable in the gap.", "Counting from the valence-band top, the study from r²SCAN's energies, in the same gap, has (+1/0) shallow, about 0.036 eV from the conduction-band bottom by a hydrogen-like model.", "At a charge of +1, it has 8 Li at 2.35 to 2.82 Å and 3 P at 2.64 to 2.66 Å, and one Li atom has moved 1.1 Å away from it.", "In HSE06 some of the charge is in a band at a charge of 0, so that state is left out.", "These further numbers aren't settled. A state at a charge of 0 isn't counted, since some of the charge is in a band. If it is counted, then by HSE06's own states, at +1 and 0, (+1/0) lies 0.30 eV inside the conduction band. The energy of so spread an electron depends on the cell. At its one k-point, the perfect crystal's lowest empty level lies 0.65 eV above the conduction-band bottom, and the electron gains up to 0.14 eV by exchange with itself.", "The remaining notes are on the crystal's structure and ground state.", "Learned potentials relaxed some other structures of this formula and put them higher, and DFT didn't calculate them, so one may still be lower.", "At its size, the gap in r²SCAN is typically 20 to 40% too narrow, by our tests, and can be under half the real one."], "on_the_method": {"known_error": "This sort of defect wasn't checked systematically, but donors' levels deeper than 0.1 eV were 0.3 eV from measured ones on average, and anion vacancies' 0.5 eV."}}, "run_times": {"this_property": ["Our DFT code, r²SCAN single point (8 atoms, 108 k-points): 4 s on 4 vCPUs (Intel Xeon).", "Our DFT code, HSE06 single point with band energies (8 atoms, 196 k-points, bands at 2 k-points): 25 s on 16 vCPUs (Intel Xeon).", "Our DFT code, r²SCAN single point with band energies (8 atoms, 196 k-points, bands at 4 k-points): 6 s on 4 vCPUs (Intel Xeon).", "Our DFT code, r²SCAN DFPT Γ-point phonons, permittivity and Born charges with their ground state (8 atoms, 196 k-points, further k-points of its own for the field's response): 17 s on 16 vCPUs (Intel Xeon).", "pydefect, finite-size charge corrections, 9 runs: 2 to 4 s each on 4 vCPUs, summing to 24 s.", "Its runs, timed or not, include those on the perfect crystal, and the semilocal search for the defect's structures."]}}